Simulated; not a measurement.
{"material": "amorphous Al₆₆Si₃₄ oxide", "family": "amorphous high-κ oxides", "design": {"base": "Al", "second": "Si", "second_percent": 34, "third": null, "third_percent": 0, "fourth": null, "fourth_percent": 0, "nitrogen": 0}, "nominal_atomic_percent": {"Al": 24.72, "O": 62.55, "Si": 12.73}, "method": "One cell of this glass, which learned potentials quenched from the melt and DFT then relaxed. One cell's values scatter about the glass's. Springs kept the hot anions from pairing. So fast a quench leaves more disorder than a real glass has, and the composition may really crystallise or unmix. VASP then calculated the cells in r²SCAN+rVV10 at one k-point, without spin. A cell counts as relaxed if no force is over 0.15 eV/Å. A learned potential proposes how the ions follow a strain or a field, and directions in which it slides are pinned. That can leave one cell's modulus a fifth too high. The moduli are Voigt's averages, an upper bound. Neighbours are counted within 1.32 times the cation's usual distance to its three nearest anions, and their means are over the cations. The mean bond length averages each kind of bond's median. The formation energy is from the elements' crystals and molecules, whose runs had their own cutoff and k-meshes, with no correction. The electrons' responses are plain r²SCAN's. The spectrum is of independent electrons on a finer mesh, with the empty bands raised by HSE06's shift. Tauc's line is fitted where α is 30,000 to 200,000 per cm, and no gap is given where it ends well below the cells' lowest transitions. The index is at 633 nm, from ε∞ in a finite field, with that spectrum's dispersion.", "check_against_measurements": {"summary": "Against measurements on dense films and bulk glasses of oxides and oxynitrides, this method's mean error, and its root-mean-square error in a change, were: density 1% low and 5% (45 cases); Young's modulus 18% low and 21% (29 cases); index 1% high and 3% (34 cases); dielectric constant κ 3% low and 37% (76 cases); Tauc gap 13% low and 23% (31 cases, and 1 with no value). Over amorphous materials of all sorts, they were 1% high and 2% for 50 bond lengths, and 1% high and 13% for 53 coordination numbers. No formation energy or thermal conductivity was compared.", "properties": {"density": {"bar": "met", "least_change_taken_as_resolved": "12%"}, "Young's modulus": {"bar": "missed, with an error in a change of 21% (23% among films), against a bar of 11% and 64% for predicting no change", "least_change_taken_as_resolved": "26%"}, "refractive index": {"bar": "missed, with an error in a change of 4.1% among films, against a bar of 3.5% and 19% for predicting no change", "least_change_taken_as_resolved": "7%"}, "dielectric constant κ": {"bar": "missed, with an error in a change of 37% (45% among films), against a bar of 15% and 90% for predicting no change", "least_change_taken_as_resolved": "57%"}, "Tauc gap": {"bar": "missed, with an error in a change of 23%, against a bar of 9% and 39% for predicting no change", "least_change_taken_as_resolved": "26%"}, "mean bond length": {"bar": "missed, with an error in a change of 2.7% among films, against a bar of 2% and 22% for predicting no change", "least_change_taken_as_resolved": "4%"}, "mean coordination number": {"bar": "missed, with an error in a change of 13% (15% among films), against a bar of 10% and 69% for predicting no change", "least_change_taken_as_resolved": "17%"}}}, "atoms_in_the_cell": {"Al": 24, "O": 60, "Si": 12}, "density_g_per_cm3": 2.851, "youngs_modulus_gpa": 125.743, "mean_coordination": 4.194, "mean_bond_length_angstrom": 1.732, "formation_energy_ev_per_atom": -3.112, "bulk_modulus_gpa": 89.272, "shear_modulus_gpa": 49.691, "failures": [], "structure_from_the_learned_potential": {"cubic_cell_side_angstrom": 10.445, "positions_angstrom": {"Al": [[8.31, 1.163, 10.13], [7.321, 0.018, 3.522], [2.224, 4.542, 1.966], [1.44, 7.765, 1.295], [6.481, 4.737, 6.928], [9.73, 10.075, 6.151], [2.199, 3.655, 4.95], [5.905, 2.703, 0.577], [0.073, 10.118, 3.022], [9.405, 4.625, 6.342], [8.881, 7.208, 6.958], [4.603, 1.173, 8.311], [10.041, 5.062, 3.435], [3.312, 1.398, 2.167], [5.624, 0.015, 0.756], [1.626, 6.28, 6.889], [6.075, 8.218, 3.325], [7.604, 3.148, 4.456], [8.187, 8.526, 9.22], [3.147, 9.138, 7.216], [6.328, 9.333, 6.519], [4.113, 6.501, 2.538], [0.881, 7.813, 9.045], [2.707, 10.169, 10.205]], "O": [[9.516, 4.416, 1.945], [7.461, 7.316, 10.263], [7.808, 1.9, 8.61], [2.571, 0.797, 3.579], [1.813, 8.07, 7.534], [4.652, 7.344, 4.045], [3.47, 10.251, 8.572], [6.999, 1.193, 0.876], [5.47, 7.279, 1.733], [4.906, 6.549, 9.774], [9.679, 7.933, 8.38], [0.445, 10.354, 4.789], [4.707, 8.345, 6.598], [5.355, 5.75, 6.081], [2.065, 2.627, 1.669], [6.469, 9.439, 4.77], [10.016, 6.806, 3.535], [1.618, 2.652, 8.322], [3.777, 3.099, 4.554], [4.02, 2.545, 7.425], [1.408, 4.597, 0.439], [8.221, 0.483, 6.299], [7.373, 3.672, 0.554], [8.028, 5.599, 6.883], [9.033, 4.22, 4.646], [1.374, 0.807, 0.005], [1.117, 8.982, 2.387], [4.859, 2.315, 2.283], [0.246, 0.514, 7.34], [3.397, 4.77, 8.719], [5.078, 1.488, 9.936], [2.882, 10.264, 5.966], [6.254, 4.023, 3.813], [9.461, 4.794, 9.766], [5.949, 0.57, 7.24], [2.495, 6.504, 1.921], [7.755, 1.606, 3.81], [9.71, 2.387, 0.247], [8.885, 9.41, 3.298], [1.127, 6.005, 8.642], [6.003, 4.442, 8.521], [3.941, 4.755, 2.707], [1.479, 2.098, 5.664], [7.074, 3.007, 6.273], [8.727, 9.988, 9.89], [7.422, 8.364, 7.521], [2.021, 8.561, 10.213], [4.789, 4.073, 0.362], [5.609, 9.072, 10.14], [10.414, 1.208, 2.313], [6.195, 9.726, 2.361], [9.24, 8.377, 5.59], [3.788, 0.059, 1.14], [1.317, 4.456, 3.619], [10.38, 6.086, 6.343], [7.472, 7.256, 3.76], [0.229, 6.973, 0.26], [2.856, 6.683, 5.695], [9.871, 3.102, 6.984], [2.162, 4.428, 6.544]], "Si": [[7.353, 1.565, 7.137], [1.946, 0.604, 4.999], [0.444, 5.493, 10.022], [8.918, 7.87, 3.987], [4.836, 4.95, 9.485], [0.606, 2.065, 7.203], [5.908, 7.544, 0.121], [4.807, 3.535, 3.41], [2.869, 3.577, 7.806], [0.693, 1.809, 1.03], [4.414, 6.955, 5.662], [8.915, 3.894, 0.57]]}}, "structure_relaxed_by_dft": {"cubic_cell_side_angstrom": 10.424, "positions_angstrom": {"Al": [[8.297, 1.16, 10.122], [7.309, 0.016, 3.513], [2.23, 4.533, 1.953], [1.432, 7.75, 1.291], [6.461, 4.72, 6.915], [9.717, 10.041, 6.148], [2.189, 3.642, 4.937], [5.885, 2.708, 0.583], [0.067, 10.106, 3.015], [9.386, 4.613, 6.337], [8.857, 7.19, 6.943], [4.593, 1.173, 8.297], [10.026, 5.05, 3.427], [3.311, 1.394, 2.159], [5.615, 0.019, 0.757], [1.614, 6.272, 6.864], [6.064, 8.201, 3.321], [7.601, 3.141, 4.449], [8.178, 8.51, 9.207], [3.143, 9.12, 7.205], [6.309, 9.312, 6.511], [4.104, 6.49, 2.535], [0.881, 7.798, 9.022], [2.7, 10.146, 10.184]], "O": [[9.5, 4.422, 1.932], [7.462, 7.294, 10.25], [7.795, 1.889, 8.604], [2.565, 0.805, 3.569], [1.81, 8.054, 7.513], [4.646, 7.329, 4.038], [3.461, 10.233, 8.557], [6.985, 1.199, 0.88], [5.457, 7.269, 1.726], [4.9, 6.546, 9.74], [9.663, 7.925, 8.355], [0.441, 10.326, 4.78], [4.695, 8.326, 6.589], [5.329, 5.729, 6.073], [2.071, 2.623, 1.661], [6.461, 9.415, 4.764], [10.008, 6.794, 3.511], [1.611, 2.654, 8.316], [3.775, 3.094, 4.56], [4.011, 2.539, 7.405], [1.407, 4.574, 0.429], [8.217, 0.485, 6.287], [7.344, 3.682, 0.558], [8.001, 5.587, 6.862], [9.026, 4.207, 4.639], [1.367, 0.802, 0.004], [1.114, 8.981, 2.368], [4.854, 2.314, 2.282], [0.256, 0.496, 7.339], [3.392, 4.774, 8.692], [5.065, 1.496, 9.921], [2.886, 10.241, 5.952], [6.252, 4.023, 3.815], [9.436, 4.783, 9.726], [5.938, 0.566, 7.228], [2.488, 6.488, 1.908], [7.743, 1.604, 3.796], [9.686, 2.387, 0.243], [8.864, 9.388, 3.283], [1.13, 5.994, 8.616], [5.994, 4.422, 8.511], [3.934, 4.749, 2.715], [1.472, 2.092, 5.658], [7.064, 3.001, 6.263], [8.722, 9.962, 9.902], [7.405, 8.349, 7.515], [2.027, 8.536, 10.191], [4.759, 4.075, 0.372], [5.613, 9.062, 10.111], [10.39, 1.224, 2.317], [6.181, 9.705, 2.354], [9.215, 8.356, 5.576], [3.782, 0.053, 1.136], [1.314, 4.437, 3.604], [10.35, 6.077, 6.329], [7.454, 7.225, 3.754], [0.223, 6.958, 0.255], [2.836, 6.669, 5.664], [9.841, 3.091, 6.98], [2.146, 4.422, 6.526]], "Si": [[7.343, 1.559, 7.128], [1.941, 0.599, 4.989], [0.444, 5.475, 9.992], [8.9, 7.848, 3.974], [4.824, 4.944, 9.466], [0.601, 2.053, 7.198], [5.905, 7.532, 0.12], [4.805, 3.53, 3.415], [2.859, 3.576, 7.786], [0.691, 1.816, 1.025], [4.395, 6.94, 5.648], [8.889, 3.897, 0.562]]}}, "run_times": ["melt and quench on the learned potential PET-MAD-S 1.6 (with VASP's single points, to correct its pressure), 4 runs (96 to 104 atoms): 2,760 to 6,846 s each on 4 vCPUs (AMD EPYC, Intel Xeon).", "r²SCAN+rVV10 relaxation in VASP, 6 runs (96 to 104 atoms): 166 to 361 s each on 16 vCPUs (AMD EPYC, Intel Xeon).", "r²SCAN response to a field in VASP, 4 runs (96 to 104 atoms): 445 to 1,262 s each on 16 vCPUs (AMD EPYC, Intel Xeon).", "r²SCAN+rVV10 force constants in VASP, 4 runs (96 to 104 atoms): 507 to 585 s each on 16 vCPUs (AMD EPYC).", "r²SCAN+rVV10 elastic constants in VASP, 6 runs (96 to 104 atoms): 587 to 1,052 s each on 16 vCPUs (AMD EPYC, Intel Xeon).", "HSE06 levels in VASP, 4 runs (96 to 104 atoms): 91 to 320 s each on 16 vCPUs (AMD EPYC, Intel Xeon).", "r²SCAN optical spectrum in VASP, 4 runs (96 to 104 atoms): 332 to 677 s each on 16 vCPUs (AMD EPYC).", "melt and quench on the learned potential PET-MAD-S 1.6, 2 runs (96 atoms): 2,805 to 2,963 s each on 4 vCPUs (Intel Xeon)."]}